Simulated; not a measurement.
{"formula": "MgZnSe2", "space_group": "Pmn2_1", "property": "point defect", "of": {"defect": "Li on Zn's site"}, "method": {"name": "DD-RSH-CAM supercell at one k-point, with the atoms held where r²SCAN+rVV10 left them after a search in PBEsol, and corrected for its size", "program": "VASP 6.6.1, with our DFT code for the band gap and the permittivities, and pydefect 0.10.1 for the correction", "known_error": "Four deep acceptors' levels were 0.4 to 1.2 eV deeper than measured."}, "notes": ["Charges from +1 to −1 were calculated, in a supercell of 48 atoms whose images lie 9.8 Å apart. There, at one mean-value k-point, away from Γ, VASP relaxed ten defect structures with PBEsol, and then, with r²SCAN+rVV10, the best at each charge that the defect held. A relaxation stops, often at its first step in the second functional, once it is predicted to gain under 4 meV more in the first or 8 meV in the second, and that gain is counted. One that runs out of steps may have up to 50 meV left. The size correction (after Kumagai and Oba) uses a static permittivity of 7.6 to 8.2 by axis.", "Only the nearest neighbours are listed, so longer bonds may be left out.", "The remaining notes are on the crystal's structure and ground state.", "The gap in r²SCAN+rVV10 is typically 20 to 30% too narrow, by our tests."], "caution": "Some of these results are doubtful; see the notes after them.", "structure": {"cell": {"a": 4.079, "b": 7.131, "c": 6.657}, "sites": [["Mg", "2a", 0, 0.0864, 0], ["Zn", "2a", 0, 0.4209, 0.499], ["Se", "2a", 0, 0.0958, 0.6168], ["Se", "2a", 0, 0.4262, 0.129]], "relaxed_in": "r²SCAN+rVV10", "starting_structure": "a calculated one from the Alexandria database"}, "values": {"host_band_gap_eV": 3.81, "stable_charges": [0, -1], "further_charges_may_be_stable": true, "transition_levels": [{"charges": "0/-1", "above_valence_band_eV": 0.54, "below_conduction_band_eV": 3.27}]}, "ground_state": {"method": "r²SCAN+rVV10", "program": "our DFT code", "energy_above_hull_meV_per_atom": 27, "magnetic_order": "none"}, "notes_on_the_results": {"notes": ["VASP then ran DD-RSH-CAM on two of the defect's structures and on the perfect cell, with the atoms held. Those are the states that were stable in r²SCAN or might become so, and the hybrid hasn't tested any other charge. The valence-band top is the perfect cell's highest level, moved by r²SCAN's step from its k-point to the true top, and the gap of 3.8 eV is DD-RSH-CAM's by our DFT code. DD-RSH-CAM's share of exact exchange falls from 100% at short range to 19% at long range, which is the inverse of the crystal's electronic permittivity, and is half way between at 0.4 Å.", "As the Fermi level rises through the gap, the defect's charge goes from 0 to −1. (0/−1) lies 0.54 eV above the valence-band top and 3.27 eV below the conduction-band bottom. No positive state was found to be stable in the gap (but no starting structure put a second hole into the first one's distortion).", "Counting from the valence-band top, the study from r²SCAN+rVV10's energies, in HSE06's gap of 3.0 eV, has (0/−1) at 0.54 eV. That puts (0/−1) 2.47 eV below HSE06's conduction-band bottom. That study's energy at a charge of 0 isn't plain r²SCAN's, whose self-interaction tends to spread a carrier. The trapped hole's energy is taken from its orbital, as calculated in the same structure without that carrier.", "At a charge of −1, it has 4 Se at 2.48 to 2.52 Å, where Zn had 4 Se at 2.46 Å. At a charge of 0, with one unpaired electron and 62% of the atoms' spin on one Se, it has 3 Se at 2.43 to 2.47 Å, where Zn had 4 Se at 2.46 Å (of which 1 Se is now 2.98 Å away), and lies 0.3 Å off the site.", "With self-interaction taken out, the study in r²SCAN traps a hole 0.54 eV from the valence-band top, at a charge of 0. Methods can differ by half an eV or more on such a carrier, even on one structure.", "Another form of this crystal is 3 meV per atom lower, so this one may be unstable to a distortion that this supercell can't hold."]}, "run_times": {"this_property": ["Our DFT code, r²SCAN DFPT permittivity and Born charges with their ground state (8 atoms, 90 k-points, further k-points of its own for the field's response): 33 s on 16 vCPUs (AMD EPYC).", "Our DFT code, RPA@r²SCAN dielectric matrix at one q-point with its ground state (8 atoms, 2 k-points, 808 empty bands, 150 eV screening cutoff): 12 s on 16 vCPUs (AMD EPYC).", "Our DFT code, DD-RSH-CAM single point (8 atoms, 54 k-points): 55 s on 16 vCPUs (AMD EPYC).", "Our DFT code, r²SCAN single point, 2 runs (8 atoms): 9 s (54 k-points) and 15 s (192 k-points) on 4 vCPUs (AMD EPYC).", "Our DFT code, r²SCAN single point with band energies, 3 runs (8 atoms): from 8 s (54 k-points, bands at 4 k-points) to 15 s (108 k-points, bands at 4 k-points) on 4 vCPUs (AMD EPYC), summing to 37 s.", "Our DFT code, HSE06 single point (8 atoms, 54 k-points): 28 s on 16 vCPUs (AMD EPYC).", "Our DFT code, r²SCAN DFPT Γ-point phonons, permittivity and Born charges with their ground state (8 atoms, 90 k-points, further k-points of its own for the field's response): 63 s on 16 vCPUs (AMD EPYC).", "pydefect, finite-size charge corrections, 17 runs: 2 to 3 s each on 4 vCPUs (AMD EPYC), summing to 38 s.", "Its runs, timed or not, include those on the perfect crystal, and the semilocal search for the defect's structures."]}}